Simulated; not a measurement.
{"material": "Si₀.₁₂₅Ge₀.₈₁₂₅Sn₀.₀₆₂₅/Ge on Ge(001)", "family": "junctions of silicon, germanium and tin", "design": {"substrate": "Ge", "face": "001", "first": "Si0.125Ge0.8125Sn0.0625", "second": "Ge"}, "junction": "Si₀.₁₂₅Ge₀.₈₁₂₅Sn₀.₀₆₂₅/Ge on Ge(001)", "substrate": "Ge", "face": "001", "method": "VASP. Each layer is strained to the substrate's lattice and relaxed in r²SCAN+rVV10. Its band edges are HSE06's, plus the shift that spin–orbit coupling gives the valence edge in r²SCAN. A superlattice of the two, relaxed in r²SCAN, lines them up. An alloy's conduction edge is the centre of its lowest unfolded valley. Its valence edge comes from the centre of its cell's three top levels, split again by the standard three-band formula, with its parents' calculated splitting under this strain and the cell's own strength of spin–orbit coupling.", "check_against_measurements": {"summary": "Against 19 measured junctions on (001), the barrier for holes missed by 0.10 eV on average, which passed narrowly. Most were measured by only one laboratory each, 17 have pure silicon as one side, and only three differ in tin, by up to 10%. The four barriers for electrons all join silicon to alloys with at most 35% germanium, so those in germanium-rich or tin alloys are unchecked, as are junctions of germanium with its tin alloys, the (110) face and the gaps.", "properties": {"barrier for holes": {"bar": "met", "least_change_taken_as_resolved": "0.2 eV"}, "barrier for electrons": {"bar": "missed, with only four measured junctions against the six needed, though those were 0.05 eV off on average", "least_change_taken_as_resolved": "0.2 eV"}}}, "limits": "The atoms are at rest and the interfaces abrupt. Each layer is taken as coherent and uniform, whether or not it could be grown so. This method's gaps are mostly too small, by up to about 0.3 eV in cubic III–V compounds, 0.5 in cubic II–VI ones and 0.9 in ZnO, so it can close a narrow gap that is really open. Against the centre of the top levels in cells of 256 atoms, in r²SCAN without spin–orbit coupling, an alloy's valence edge was mostly within 0.04 eV, but up to 0.12 too low in alloys of very unlike anions, whose highest, partly localised level lay up to 0.18 above it. The small cell also mixes the valleys, so the conduction edge can lie 0.3 eV above the cell's lowest level, and is then uncertain by about 0.1.", "definition": "A barrier is the step in energy that a carrier meets in passing from the first layer into the second, as the mean of the superlattice's two interfaces. For electrons it is the second layer's conduction edge less the first's, and for holes the first layer's valence edge less the second's.", "barriers_eV": {"HSE06": {"electrons": -0.018, "holes": -0.006}, "HSE06 with spin–orbit coupling": {"electrons": -0.018, "holes": -0.005}}, "alignment_as_calculated": "of type I, with both carriers in the second layer, though its smaller barrier is near enough to zero for the method's error to change the type", "first_layer": {"material": "Si0.125Ge0.8125Sn0.0625", "cell": "one special quasirandom structure of 32 atoms", "unstrained_a_by_Vegards_law_A": 5.678, "mean_strain_in_plane_percent": -0.49, "strain_along_growth_axis_percent": 0.32, "mean_tensile_stress_in_plane_GPa": -0.7, "mean_bond_lengths_A": {"Ge–Ge": 2.449, "Ge–Sn": 2.578, "Si–Ge": 2.403, "Si–Si": 2.391, "Si–Sn": 2.539}, "band_gap_eV": {"HSE06": 0.836, "HSE06 with spin–orbit coupling": 0.739}, "HSE06_valleys_above_conduction_edge_eV": {"L": [0.02, 0.0, 0.0, 0.0], "Δ": [0.11, 0.11, 0.15], "Γ": [0.21], "X": [0.22, 0.22, 0.25]}, "splitting_of_top_two_valence_bands_from_its_parents_under_this_strain_eV": 0.045, "small_cells_own_highest_level_above_the_valence_edge_eV": 0.013, "structure_before_relaxing": {"cell_A": [[7.99, 0.0, 0.0], [0.0, 7.99, 0.0], [0.0, 0.0, 11.409]], "symbols": ["Ge", "Ge", "Ge", "Ge", "Sn", "Ge", "Ge", "Ge", "Ge", "Ge", "Ge", "Ge", "Si", "Ge", "Ge", "Ge", "Ge", "Sn", "Ge", "Ge", "Ge", "Si", "Ge", "Ge", "Ge", "Si", "Ge", "Ge", "Ge", "Si", "Ge", "Ge"], "positions_A": [[0.0, 0.0, 0.713], [1.998, 0.0, 2.139], [1.998, 1.998, 3.565], [0.0, 1.998, 4.991], [0.0, 0.0, 6.418], [1.998, 0.0, 7.844], [1.998, 1.998, 9.27], [0.0, 1.998, 10.696], [0.0, 3.995, 0.713], [1.998, 3.995, 2.139], [1.998, 5.993, 3.565], [0.0, 5.993, 4.991], [0.0, 3.995, 6.418], [1.998, 3.995, 7.844], [1.998, 5.993, 9.27], [0.0, 5.993, 10.696], [3.995, 0.0, 0.713], [5.993, 0.0, 2.139], [5.993, 1.998, 3.565], [3.995, 1.998, 4.991], [3.995, 0.0, 6.418], [5.993, 0.0, 7.844], [5.993, 1.998, 9.27], [3.995, 1.998, 10.696], [3.995, 3.995, 0.713], [5.993, 3.995, 2.139], [5.993, 5.993, 3.565], [3.995, 5.993, 4.991], [3.995, 3.995, 6.418], [5.993, 3.995, 7.844], [5.993, 5.993, 9.27], [3.995, 5.993, 10.696]]}, "structure_after_relaxing": {"cell_A": [[7.99, 0.0, 0.0], [0.0, 7.99, 0.0], [0.0, 0.0, 11.392]], "symbols": ["Ge", "Ge", "Ge", "Ge", "Sn", "Ge", "Ge", "Ge", "Ge", "Ge", "Ge", "Ge", "Si", "Ge", "Ge", "Ge", "Ge", "Sn", "Ge", "Ge", "Ge", "Si", "Ge", "Ge", "Ge", "Si", "Ge", "Ge", "Ge", "Si", "Ge", "Ge"], "positions_A": [[0.079, -0.0, 0.626], [1.993, -0.0, 2.132], [2.01, 2.02, 3.553], [0.007, 2.129, 4.96], [-0.027, 0.0, 6.42], [2.083, -0.0, 7.909], [2.009, 2.04, 9.256], [0.002, 2.018, 10.65], [-0.031, 3.995, 0.73], [2.015, 3.995, 2.112], [2.01, 5.971, 3.553], [0.007, 5.861, 4.96], [-0.013, 3.995, 6.441], [1.968, 3.995, 7.804], [2.009, 5.951, 9.256], [0.002, 5.972, 10.65], [3.916, 0.0, 0.628], [5.998, 0.0, 2.144], [5.981, 2.129, 3.598], [3.993, 2.02, 5.017], [4.027, -0.0, 6.433], [5.907, -0.0, 7.909], [5.978, 2.017, 9.227], [3.991, 2.04, 10.669], [4.029, 3.995, 0.734], [5.979, 3.995, 2.126], [5.981, 5.862, 3.598], [3.993, 5.971, 5.017], [4.006, 3.995, 6.455], [6.015, 3.995, 7.809], [5.978, 5.973, 9.227], [3.991, 5.95, 10.669]]}}, "second_layer": {"material": "Ge", "cell": "four atoms", "unstrained_a_by_Vegards_law_A": 5.65, "mean_strain_in_plane_percent": 0.0, "strain_along_growth_axis_percent": 0.0, "mean_tensile_stress_in_plane_GPa": -0.0, "mean_bond_lengths_A": {"Ge–Ge": 2.447}, "band_gap_eV": {"HSE06": 0.812, "HSE06 with spin–orbit coupling": 0.716}, "HSE06_valleys_above_conduction_edge_eV": {"L": [-0.0, -0.0, 0.0, 0.0], "Γ": [0.09], "Δ": [0.24, 0.24, 0.24], "X": [0.44, 0.44, 0.44]}, "r2SCAN_splitting_of_top_two_valence_bands_eV": 0.0, "structure_before_relaxing": {"cell_A": [[3.995, 0.0, 0.0], [0.0, 3.995, 0.0], [0.0, 0.0, 5.65]], "symbols": ["Ge", "Ge", "Ge", "Ge"], "positions_A": [[0.0, 0.0, 0.706], [1.998, 0.0, 2.119], [1.998, 1.998, 3.531], [0.0, 1.998, 4.944]]}, "structure_after_relaxing": {"cell_A": [[3.995, 0.0, 0.0], [0.0, 3.995, 0.0], [0.0, 0.0, 5.65]], "symbols": ["Ge", "Ge", "Ge", "Ge"], "positions_A": [[0.0, 0.0, 0.706], [1.998, 0.0, 2.119], [1.998, 1.998, 3.531], [0.0, 1.998, 4.944]]}}, "superlattice_before_relaxing": {"cell_A": [[7.99, 0.0, 0.0], [0.0, 7.99, 0.0], [0.0, 0.0, 34.038]], "symbols": ["Ge", "Ge", "Ge", "Ge", "Sn", "Ge", "Ge", "Ge", "Ge", "Ge", "Ge", "Ge", "Si", "Ge", "Ge", "Ge", "Ge", "Sn", "Ge", "Ge", "Ge", "Si", "Ge", "Ge", "Ge", "Si", "Ge", "Ge", "Ge", "Si", "Ge", "Ge", "Ge", "Ge", "Ge", "Ge", "Ge", "Ge", "Ge", "Ge", "Ge", "Sn", "Ge", "Ge", "Ge", "Si", "Ge", "Ge", "Ge", "Ge", "Ge", "Ge", "Ge", "Ge", "Ge", "Ge", "Ge", "Ge", "Ge", "Ge", "Ge", "Ge", "Ge", "Ge", "Ge", "Ge", "Ge", "Ge", "Ge", "Ge", "Ge", "Ge", "Ge", "Ge", "Ge", "Ge", "Ge", "Ge", "Ge", "Ge", "Ge", "Ge", "Ge", "Ge", "Ge", "Ge", "Ge", "Ge", "Ge", "Ge", "Ge", "Ge", "Ge", "Ge", "Ge", "Ge"], "positions_A": [[0.079, -0.0, 0.626], [1.993, -0.0, 2.132], [2.01, 2.02, 3.553], [0.007, 2.129, 4.96], [7.964, -0.0, 6.42], [2.083, -0.0, 7.909], [2.009, 2.04, 9.256], [0.002, 2.018, 10.65], [7.96, 3.995, 0.73], [2.015, 3.995, 2.112], [2.01, 5.971, 3.553], [0.007, 5.861, 4.96], [7.977, 3.995, 6.441], [1.968, 3.995, 7.804], [2.009, 5.951, 9.256], [0.002, 5.972, 10.65], [3.916, 0.0, 0.628], [5.998, -0.0, 2.144], [5.981, 2.129, 3.598], [3.993, 2.02, 5.017], [4.027, -0.0, 6.433], [5.907, -0.0, 7.909], [5.978, 2.017, 9.227], [3.991, 2.04, 10.669], [4.029, 3.995, 0.734], [5.979, 3.995, 2.126], [5.981, 5.862, 3.598], [3.993, 5.971, 5.017], [4.006, 3.995, 6.455], [6.015, 3.995, 7.809], [5.978, 5.973, 9.227], [3.991, 5.95, 10.669], [0.079, -0.0, 12.019], [1.993, -0.0, 13.524], [2.01, 2.02, 14.945], [0.007, 2.129, 16.352], [7.96, 3.995, 12.122], [2.015, 3.995, 13.505], [2.01, 5.971, 14.945], [0.007, 5.861, 16.352], [3.916, 0.0, 12.02], [5.998, -0.0, 13.537], [5.981, 2.129, 14.99], [3.993, 2.02, 16.409], [4.029, 3.995, 12.127], [5.979, 3.995, 13.518], [5.981, 5.862, 14.99], [3.993, 5.971, 16.409], [7.99, 7.99, 17.795], [1.998, 7.99, 19.207], [1.998, 1.998, 20.62], [7.99, 1.998, 22.032], [7.99, 7.99, 23.445], [1.998, 7.99, 24.857], [1.998, 1.998, 26.27], [7.99, 1.998, 27.682], [7.99, 7.99, 29.095], [1.998, 7.99, 30.507], [1.998, 1.998, 31.92], [7.99, 1.998, 33.332], [7.99, 3.995, 17.795], [1.998, 3.995, 19.207], [1.998, 5.993, 20.62], [7.99, 5.993, 22.032], [7.99, 3.995, 23.445], [1.998, 3.995, 24.857], [1.998, 5.993, 26.27], [7.99, 5.993, 27.682], [7.99, 3.995, 29.095], [1.998, 3.995, 30.507], [1.998, 5.993, 31.92], [7.99, 5.993, 33.332], [3.995, 7.99, 17.795], [5.993, 7.99, 19.207], [5.993, 1.998, 20.62], [3.995, 1.998, 22.032], [3.995, 7.99, 23.445], [5.993, 7.99, 24.857], [5.993, 1.998, 26.27], [3.995, 1.998, 27.682], [3.995, 7.99, 29.095], [5.993, 7.99, 30.507], [5.993, 1.998, 31.92], [3.995, 1.998, 33.332], [3.995, 3.995, 17.795], [5.993, 3.995, 19.207], [5.993, 5.993, 20.62], [3.995, 5.993, 22.032], [3.995, 3.995, 23.445], [5.993, 3.995, 24.857], [5.993, 5.993, 26.27], [3.995, 5.993, 27.682], [3.995, 3.995, 29.095], [5.993, 3.995, 30.507], [5.993, 5.993, 31.92], [3.995, 5.993, 33.332]]}, "superlattice_after_relaxing": {"cell_A": [[7.99, 0.0, 0.0], [0.0, 7.99, 0.0], [0.0, 0.0, 34.038]], "symbols": ["Ge", "Ge", "Ge", "Ge", "Sn", "Ge", "Ge", "Ge", "Ge", "Ge", "Ge", "Ge", "Si", "Ge", "Ge", "Ge", "Ge", "Sn", "Ge", "Ge", "Ge", "Si", "Ge", "Ge", "Ge", "Si", "Ge", "Ge", "Ge", "Si", "Ge", "Ge", "Ge", "Ge", "Ge", "Ge", "Ge", "Ge", "Ge", "Ge", "Ge", "Sn", "Ge", "Ge", "Ge", "Si", "Ge", "Ge", "Ge", "Ge", "Ge", "Ge", "Ge", "Ge", "Ge", "Ge", "Ge", "Ge", "Ge", "Ge", "Ge", "Ge", "Ge", "Ge", "Ge", "Ge", "Ge", "Ge", "Ge", "Ge", "Ge", "Ge", "Ge", "Ge", "Ge", "Ge", "Ge", "Ge", "Ge", "Ge", "Ge", "Ge", "Ge", "Ge", "Ge", "Ge", "Ge", "Ge", "Ge", "Ge", "Ge", "Ge", "Ge", "Ge", "Ge", "Ge"], "positions_A": [[0.095, -0.0, 0.65], [1.992, -0.0, 2.167], [2.014, 2.024, 3.572], [0.003, 2.134, 4.968], [7.961, -0.0, 6.428], [2.084, -0.0, 7.919], [2.01, 2.044, 9.264], [-0.003, 2.019, 10.648], [7.968, 3.995, 0.762], [2.027, 3.995, 2.127], [2.014, 5.967, 3.572], [0.003, 5.856, 4.968], [7.975, 3.995, 6.449], [1.968, 3.995, 7.807], [2.01, 5.946, 9.264], [-0.003, 5.971, 10.648], [3.905, -0.0, 0.663], [6.003, -0.0, 2.154], [5.979, 2.132, 3.602], [3.997, 2.019, 5.029], [4.029, -0.0, 6.444], [5.904, 0.0, 7.919], [5.975, 2.022, 9.229], [3.994, 2.053, 10.678], [4.023, 3.995, 0.713], [5.969, 3.995, 2.125], [5.979, 5.858, 3.602], [3.997, 5.971, 5.029], [4.009, 3.995, 6.461], [6.016, 3.995, 7.812], [5.975, 5.968, 9.229], [3.994, 5.937, 10.679], [0.072, -0.0, 12.009], [1.998, 0.0, 13.488], [1.993, 1.994, 14.929], [0.017, 2.017, 16.382], [7.953, 3.995, 12.117], [1.985, 3.995, 13.521], [1.993, 5.996, 14.929], [0.017, 5.973, 16.382], [3.92, 0.0, 11.999], [5.988, 0.0, 13.526], [5.996, 2.112, 15.004], [3.977, 2.021, 16.375], [4.03, 3.995, 12.168], [6.003, 3.995, 13.549], [5.996, 5.879, 15.004], [3.977, 5.969, 16.375], [7.984, 7.99, 17.772], [1.998, 7.99, 19.184], [1.998, 1.983, 20.624], [7.987, 1.992, 22.028], [7.987, 7.99, 23.444], [1.998, 7.99, 24.853], [1.999, 1.998, 26.265], [7.988, 1.995, 27.672], [7.994, 7.99, 29.089], [1.994, 7.99, 30.514], [1.996, 2.028, 31.893], [8.009, 2.023, 33.33], [8.02, 3.995, 17.816], [1.998, 3.995, 19.248], [1.998, 6.008, 20.624], [7.987, 5.998, 22.028], [7.991, 3.995, 23.436], [1.999, 3.995, 24.85], [1.999, 5.992, 26.265], [7.988, 5.995, 27.672], [7.979, 3.995, 29.078], [1.999, 3.995, 30.458], [1.996, 5.962, 31.893], [8.009, 5.967, 33.33], [4.0, 7.99, 17.765], [5.991, 7.99, 19.192], [5.992, 1.997, 20.609], [3.998, 1.992, 22.029], [3.999, 7.99, 23.444], [5.993, 7.99, 24.852], [5.993, 1.995, 26.26], [4.0, 1.994, 27.675], [3.994, 7.99, 29.098], [5.999, 7.99, 30.505], [5.997, 1.993, 31.927], [3.979, 2.009, 33.317], [3.964, 3.995, 17.814], [5.991, 3.995, 19.193], [5.992, 5.993, 20.609], [3.998, 5.999, 22.029], [3.995, 3.995, 23.435], [5.992, 3.995, 24.85], [5.993, 5.996, 26.26], [4.0, 5.997, 27.675], [4.009, 3.995, 29.078], [5.994, 3.995, 30.513], [5.997, 5.998, 31.927], [3.979, 5.981, 33.317]]}, "run_times": ["r²SCAN+rVV10 relaxation of a strained layer in VASP, 2 runs (4 to 32 atoms): 76 to 1,693 s each on 16 vCPUs (Intel Xeon).", "r²SCAN and HSE06 levels of a strained layer in VASP, 2 runs (4 to 32 atoms): 237 to 2,564 s each on 16 vCPUs (AMD EPYC, Intel Xeon).", "r²SCAN levels of a strained layer, without and with spin–orbit coupling, in VASP, 2 runs (4 to 32 atoms): 44 to 1,184 s each on 16 vCPUs (AMD EPYC).", "r²SCAN relaxation of the superlattice in VASP (96 atoms): 1,818 s on 60 vCPUs (AMD EPYC)."]}